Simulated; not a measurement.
{"property": "hyperfine couplings of a paramagnetic defect, as ESR and ENDOR would see them", "host": "Hf₀.₅Zr₀.₅O₂ in hafnia's polar orthorhombic form, with Hf and Zr in alternate (001) planes", "formula": "HfZrO4", "defect": "Al on a site of Zr next to La on a site of Zr", "symbol": "Al_Zr–La_Zr", "charge": -1, "spin_S": "1/2", "method": "Every coupling is calculated by DFT, and not measured, in the plane-wave PAW program VASP 6.6.1 (a patched build), with the tensors as in Szász, Hornos, Marsman and Gali (Phys. Rev. B 88, 075202). Each is under its method's name: the screened hybrid HSE06; DD-PBE0, an unscreened hybrid with a share of 1/ε∞ = 0.205 of exact exchange (with ε∞ from r²SCAN in our DFT code); the meta-GGA r²SCAN; or the GGA PBEsol. With less exact exchange a trapped carrier tends to spread further. The cell has 144 sites, on r²SCAN's lattice from our DFT code, with the Γ point alone, a cutoff of 400 eV and the PAW files Al_GW, Hf_sv, La_GW, O and Zr_sv_GW. The starting structure and the spin came from an earlier search over sites, shapes and spins, in r²SCAN and HSE06 in our DFT code. HSE06 relaxed it at that spin, aiming at forces under 0.05 eV/Å. Each method was then made self-consistent at that one structure and spin, from HSE06's orbitals. The contact term includes VASP's perturbative term for the core's polarisation at O, which VASP finds with a GGA's potential in every method. It leaves out the frozen core's polarisation at Al, Hf, La and Zr. No quadrupole coupling is given for La and Hf, as the field gradient there depends too much on the PAW file or on spin–orbit coupling. The calculation is scalar-relativistic, with no spin–orbit coupling, and so has no g shift and no orbital term. It has no vibrations either. Nuclear spins, moments and abundances are from EasySpin's table, after Stone (IAEA INDC(NDS)-0658 and 0650).", "lab_check": "For nuclei other than transition-metal guests' own, the method passed its check against 73 measured couplings of 45 centres: HSE06's median error in a coupling's size was 7%, with 65 within 30%. DD-PBE0's was 7%, r²SCAN's 10% and PBEsol's 19%. HSE06's median error in 16 measured quadrupole couplings' sizes was 8%, and 58 of 71 centres had the point group of their source's model. Signs weren't checked, and many of the measured values were read from abstracts or from others' tables. Another 8 measured centres have no finished calculation.", "known_error": "In tests in HSE06 on a few centres, the largest coupling of the atom with the most spin changed by up to 7% in a cell twice as large (5 centres, in SiC, AlN, Si₃N₄ and HfO₂), by up to 3% with a higher cutoff and finer grids (9 centres), and by under 1% when relaxed further (10). In the first two of those tests, weaker couplings changed by up to 11% and 6%. All of those were at the Γ point. For five more centres in smaller cells of InGaZnO₄, In₂O₃ and ZnO, three of them at a mean-value point, the higher cutoff and finer grids changed none by over 4%. In narrower gaps the spin reaches further, and the errors are larger: for Se⁺ in Si, in PBEsol, 512 sites on a mesh changed the nearest Si's coupling by about 20%, and a weaker one by over a factor of two. Each PAW file was tested on a few small radicals or free ions, against all-electron X2C in PySCF in the same functional, with the coupling's operator by our own code. Each isotope below has VASP's error in a for the worst test with s-like spin, and for the worst with pure p or d spin, whose a comes from polarisation alone, where there was such a test. Those errors are percentages of the all-electron HSE06 value, and a positive one lies on the side away from zero. With p or d spin, much of r²SCAN's and PBEsol's difference from HSE06 in a is this error in the core's treatment, so b and the atoms' spins compare the functionals more fairly. The field gradients weren't tested in that way. Quadrupole couplings of B, Zn, Ga, Ge and In may be somewhat off. Searching 61 defects again, with three times the random moves, found a lower state at 7 of their 183 stable charges (4%).", "definitions": "Couplings are for H = S·A·I, with the state's whole spin S, and include the sign of the isotope's magnetic moment. The isotropic part a is the contact term. The axial part b is half of the dipolar principal value of largest size, so an axial tensor has a + 2b along its axis and a − b across it. At g = 2, 28.0 MHz splits a line by 1 mT. Vzz is the electric field gradient's principal value of largest size, and η is |Vxx − Vyy|/|Vzz|. In the methods other than HSE06, b and Vzz are from the principal values whose axes lie nearest to HSE06's. An atom's spin is the net spin, in electrons, of all the space that is nearer to it than to any other atom, so a vacancy's is shared among its neighbours. The parts by angular momentum are those within its PAW sphere, which misses much of a diffuse orbital and can take in some of a neighbour's. Places are in Å from the defect's middle. They and the axes are in the Cartesian frame of the primitive cell below. A small v is a vacancy.", "notes": ["In the search this charge was never the lowest, at any Fermi level in the gap, so it would be seen only out of equilibrium, as after light or irradiation.", "The quadrupole coupling of Al may be somewhat too small, through its PAW file.", "A small a of Zr is rough, and wasn't used in finding the point group. The couplings were calculated with VASP's fine grid doubled. "], "structure_in_HSE06": {"in_words": "One Al lies 0.42 Å from a 7-fold site of Zr, with 5 O at 1.82 to 2.30 Å. One La lies on a 7-fold site of Zr, with 8 O at 2.31 to 2.90 Å. Those two atoms are 3.43 Å apart.", "atoms_as_element_x_y_z_spin": ["Al 1.29 1.12 0.16 -0.01", "La -1.29 -1.12 -0.16 0.02", "O 0.57 0.26 1.59 0.00", "O 2.01 -0.29 -0.79 0.01", "O 2.51 2.23 1.00 0.00", "O -0.25 0.98 -0.90 0.44", "O -0.04 2.73 1.13 0.00", "O 0.05 -2.43 1.19 0.00", "O -3.31 -0.25 -0.96 0.00", "O -2.07 -0.24 1.89 0.00", "O 0.27 -2.41 -1.50 0.00", "O -2.56 -2.76 -1.50 0.00", "O -2.71 -2.69 1.16 0.01", "O 2.85 2.46 -1.55 0.00", "O -0.01 2.95 -1.55 0.51", "O 3.26 -0.35 1.69 0.00"]}, "spin_on_all_atoms_by_element": {"HSE06": {"Al": -0.01, "Hf": -0.01, "La": 0.02, "O": 1.01, "Zr": -0.01}, "DD-PBE0": {"Al": -0.01, "Hf": -0.01, "La": 0.02, "O": 1.0, "Zr": -0.01}, "r²SCAN": {"Al": -0.01, "Hf": -0.01, "La": 0.02, "O": 1.0, "Zr": -0.01}, "PBEsol": {"Al": 0.0, "Hf": 0.0, "La": 0.02, "O": 0.99, "Zr": -0.01}}, "isotopes": {"¹³⁹La": {"I": "7/2", "γ/2π_MHz/T": 6.061, "Q_barn": 0.2, "natural_abundance_percent": 99.91, "tests_on_radicals": {"with pure d spin": "none", "with s-like spin": {"all_electron_a_in_HSE06_MHz": 2920, "VASP's_error_percent": {"HSE06": -8, "r²SCAN": -11, "PBEsol": -17}}, "VASP's_error_in_b_in_HSE06_percent": -2}}, "²⁷Al": {"I": "5/2", "γ/2π_MHz/T": 11.103, "Q_barn": 0.1466, "natural_abundance_percent": 100.0, "tests_on_radicals": {"with s-like spin": {"all_electron_a_in_HSE06_MHz": 640, "VASP's_error_percent": {"HSE06": -1, "r²SCAN": -5, "PBEsol": 0}}, "with pure p spin": {"all_electron_a_in_HSE06_MHz": -118, "VASP's_error_percent": {"HSE06": 4, "r²SCAN": 11, "PBEsol": -4}}, "VASP's_error_in_b_in_HSE06_percent": 0}}, "¹⁷O": {"I": "5/2", "γ/2π_MHz/T": -5.774, "Q_barn": -0.0256, "natural_abundance_percent": 0.038, "tests_on_radicals": {"with s-like spin": {"all_electron_a_in_HSE06_MHz": -275, "VASP's_error_percent": {"HSE06": 3, "r²SCAN": 15, "PBEsol": 6}}, "with pure p spin": {"all_electron_a_in_HSE06_MHz": -58.8, "VASP's_error_percent": {"HSE06": 5, "r²SCAN": 69, "PBEsol": 19}}, "VASP's_error_in_b_in_HSE06_percent": 2}}, "¹⁷⁷Hf": {"I": "7/2", "γ/2π_MHz/T": 1.728, "Q_barn": 3.37, "natural_abundance_percent": 18.6, "tests_on_radicals": {"with pure d spin": "none", "with s-like spin": {"all_electron_a_in_HSE06_MHz": 511, "VASP's_error_percent": {"HSE06": 10, "r²SCAN": 10, "PBEsol": 12}}, "VASP's_error_in_b_in_HSE06_percent": -7}}, "⁹¹Zr": {"I": "5/2", "γ/2π_MHz/T": -3.975, "Q_barn": -0.176, "natural_abundance_percent": 11.22, "tests_on_radicals": {"with pure d spin": {"all_electron_a_in_HSE06_MHz": 241, "VASP's_error_percent": {"HSE06": 16, "r²SCAN": 58}}, "with s-like spin": {"all_electron_a_in_HSE06_MHz": -255, "VASP's_error_percent": {"HSE06": -12, "r²SCAN": -9, "PBEsol": -10}}, "VASP's_error_in_b_in_HSE06_percent": 0}}}, "about_the_shells": "No symmetry was imposed on the runs. The approximate point group has those of the crystal's operations that keep the nearby atoms within 0.07 Å (0.2 Å in a flexible network, if its bonds match), and the main spins and their couplings within 15%, in HSE06 or on a mesh if one was run. Spins and tensors are averaged over it, since the supercell and its k-point often have less symmetry than the defect. Where they split like nuclei by more than that, the group found is too low. A shell is the nuclei of one element that lie about as far from the defect's middle and whose principal values match within about 5% of the largest, by symmetry or by chance. Its values are their mean, and its place, neighbours and axis are those of one of them. Only the defect's own atoms, those with the most spin and the most strongly coupled are given, and none that lies nearly as close to the defect's image in the next cell. The values are for one frozen structure, whose spin can be gathered on fewer atoms than ESR finds. A real centre that hops or tunnels between like distortions shows their average, and one on another of the host's sites may differ.", "approximate_point_group": "C1", "shells": [{"nucleus": "¹³⁹La", "count": 1, "role": "the defect's own", "place_Å": "-1.29 -1.12 -0.16", "from_the_nearest_atom_with_the_most_spin_Å": 4.48, "neighbours": "8 O at 2.31 to 2.90 Å", "spin_on_each_atom": {"HSE06": 0.017, "DD-PBE0": 0.017, "r²SCAN": 0.018, "PBEsol": 0.021}, "spin_in_its_sphere_in_HSE06": {"s": 0.002, "p": 0.009, "d": 0.003, "f": 0.003}, "isotropic_a_MHz": {"HSE06": 72.0, "DD-PBE0": 71.1, "r²SCAN": 83.1, "PBEsol": 61.0}, "axial_b_MHz": {"HSE06": 23.6, "DD-PBE0": 24.0, "r²SCAN": 24.8, "PBEsol": 26.2}, "principal_values_in_HSE06_MHz": [119, 48.7, 48.1], "axis_of_b_in_HSE06": "0.47 0.82 -0.33"}, {"nucleus": "²⁷Al", "count": 1, "role": "the defect's own", "place_Å": "1.29 1.12 0.16", "from_the_nearest_atom_with_the_most_spin_Å": 2.82, "neighbours": "4 O at 1.82 to 1.87 Å", "spin_on_each_atom": {"HSE06": -0.006, "DD-PBE0": -0.005, "r²SCAN": -0.005, "PBEsol": -0.004}, "spin_in_its_sphere_in_HSE06": {"s": -0.001, "p": -0.003, "d": -0.001}, "isotropic_a_MHz": {"HSE06": -11.9, "DD-PBE0": -11.2, "r²SCAN": -11.5, "PBEsol": -9.87}, "axial_b_MHz": {"HSE06": 0.78, "DD-PBE0": 0.8, "r²SCAN": 0.7, "PBEsol": 0.75}, "principal_values_in_HSE06_MHz": [-12.8, -12.5, -10.3], "axis_of_b_in_HSE06": "0.82 -0.07 0.57", "quadrupole_coupling_eQVzz/h_MHz": {"HSE06": -9.01, "DD-PBE0": -8.98, "r²SCAN": -8.68, "PBEsol": -8.81}, "η_in_HSE06": 0.83}, {"nucleus": "¹⁷O", "count": 1, "role": "the one with the most spin in HSE06", "place_Å": "-0.01 2.95 -1.55", "neighbours": "1 O at 2.09 Å, 2 Hf at 2.14 to 2.21 Å and 1 Zr at 2.15 Å", "spin_on_each_atom": {"HSE06": 0.509, "DD-PBE0": 0.502, "r²SCAN": 0.483, "PBEsol": 0.446}, "spin_in_its_sphere_in_HSE06": {"s": 0.014, "p": 0.433}, "isotropic_a_MHz": {"HSE06": -85.1, "DD-PBE0": -79.6, "r²SCAN": -105, "PBEsol": -58.5}, "core's_part_of_a_in_HSE06_MHz": 70.2, "axial_b_MHz": {"HSE06": -82.0, "DD-PBE0": -80.7, "r²SCAN": -78.0, "PBEsol": -69.8}, "principal_values_in_HSE06_MHz": [-249, -3.37, -2.84], "axis_of_b_in_HSE06": "-0.07 0.92 -0.39", "quadrupole_coupling_eQVzz/h_MHz": {"HSE06": -8.15, "DD-PBE0": -8.0, "r²SCAN": -7.59, "PBEsol": -6.73}, "η_in_HSE06": 0.24}, {"nucleus": "¹⁷O", "count": 1, "place_Å": "-0.25 0.98 -0.90", "from_the_nearest_atom_with_the_most_spin_Å": 2.09, "neighbours": "1 Al at 1.87 Å, 1 O at 2.09 Å, 1 Hf at 2.12 Å and 1 La at 2.46 Å", "spin_on_each_atom": {"HSE06": 0.443, "DD-PBE0": 0.44, "r²SCAN": 0.431, "PBEsol": 0.406}, "spin_in_its_sphere_in_HSE06": {"s": 0.012, "p": 0.38}, "isotropic_a_MHz": {"HSE06": -73.8, "DD-PBE0": -68.9, "r²SCAN": -90.7, "PBEsol": -50.5}, "core's_part_of_a_in_HSE06_MHz": 61.9, "axial_b_MHz": {"HSE06": -72.4, "DD-PBE0": -71.8, "r²SCAN": -70.4, "PBEsol": -63.9}, "principal_values_in_HSE06_MHz": [-219, -1.76, -1.07], "axis_of_b_in_HSE06": "0.10 0.97 -0.21", "quadrupole_coupling_eQVzz/h_MHz": {"HSE06": -6.82, "DD-PBE0": -6.73, "r²SCAN": -6.39, "PBEsol": -5.76}, "η_in_HSE06": 0.79}, {"nucleus": "¹⁷⁷Hf", "count": 1, "place_Å": "-1.08 1.47 -2.79", "from_the_nearest_atom_with_the_most_spin_Å": 2.21, "neighbours": "7 O at 2.05 to 2.21 Å", "spin_on_each_atom": {"HSE06": -0.013, "DD-PBE0": -0.013, "r²SCAN": -0.012, "PBEsol": -0.008}, "spin_in_its_sphere_in_HSE06": {"s": -0.001, "p": -0.001, "d": -0.013}, "isotropic_a_MHz": {"HSE06": -23.3, "DD-PBE0": -22.1, "r²SCAN": -21.3, "PBEsol": -17.4}, "axial_b_MHz": {"HSE06": -0.68, "DD-PBE0": -0.65, "r²SCAN": -0.64, "PBEsol": -0.52}, "principal_values_in_HSE06_MHz": [-24.7, -23.0, -22.3], "axis_of_b_in_HSE06": "0.69 0.29 0.66"}, {"nucleus": "¹⁷O", "count": 1, "place_Å": "-0.61 5.44 -0.87", "from_the_nearest_atom_with_the_most_spin_Å": 2.65, "neighbours": "2 Zr at 2.06 to 2.15 Å and 1 Hf at 2.13 Å", "spin_on_each_atom": {"HSE06": 0.03, "DD-PBE0": 0.032, "r²SCAN": 0.042, "PBEsol": 0.055}, "spin_in_its_sphere_in_HSE06": {"s": 0.001, "p": 0.027}, "isotropic_a_MHz": {"HSE06": -5.68, "DD-PBE0": -5.43, "r²SCAN": -7.95, "PBEsol": -4.58}, "core's_part_of_a_in_HSE06_MHz": 4.41, "axial_b_MHz": {"HSE06": -5.35, "DD-PBE0": -5.66, "r²SCAN": -7.11, "PBEsol": -8.66}, "principal_values_in_HSE06_MHz": [-16.4, -0.41, -0.26], "axis_of_b_in_HSE06": "-0.35 0.79 0.51", "quadrupole_coupling_eQVzz/h_MHz": {"HSE06": 1.69, "DD-PBE0": 1.62, "r²SCAN": 1.41, "PBEsol": 1.16}, "η_in_HSE06": 0.56}, {"nucleus": "¹⁷⁷Hf", "count": 1, "place_Å": "1.59 3.73 -2.73", "from_the_nearest_atom_with_the_most_spin_Å": 2.14, "neighbours": "7 O at 2.05 to 2.30 Å", "spin_on_each_atom": {"HSE06": 0.005, "DD-PBE0": 0.005, "r²SCAN": 0.004, "PBEsol": 0.006}, "spin_in_its_sphere_in_HSE06": {"p": 0.001, "d": 0.002}, "isotropic_a_MHz": {"HSE06": 6.6, "DD-PBE0": 6.85, "r²SCAN": 5.61, "PBEsol": 5.98}, "axial_b_MHz": {"HSE06": 3.11, "DD-PBE0": 3.16, "r²SCAN": 3.15, "PBEsol": 3.31}, "principal_values_in_HSE06_MHz": [12.8, 3.8, 3.18], "axis_of_b_in_HSE06": "0.85 -0.08 -0.51"}, {"nucleus": "⁹¹Zr", "count": 1, "place_Å": "-1.45 3.70 -0.15", "from_the_nearest_atom_with_the_most_spin_Å": 2.15, "neighbours": "7 O at 2.06 to 2.22 Å", "spin_on_each_atom": {"HSE06": -0.008, "DD-PBE0": -0.008, "r²SCAN": -0.008, "PBEsol": -0.007}, "spin_in_its_sphere_in_HSE06": {"s": -0.002, "d": -0.006}, "isotropic_a_MHz": {"HSE06": 6.84, "DD-PBE0": 6.46, "r²SCAN": 6.63, "PBEsol": 6.1}, "axial_b_MHz": {"HSE06": 0.21, "DD-PBE0": 0.19, "r²SCAN": 0.2, "PBEsol": 0.18}, "principal_values_in_HSE06_MHz": [7.25, 6.71, 6.55], "axis_of_b_in_HSE06": "0.77 -0.20 -0.61", "quadrupole_coupling_eQVzz/h_MHz": {"HSE06": -15.0, "DD-PBE0": -15.1, "r²SCAN": -15.6, "PBEsol": -15.5}, "η_in_HSE06": 0.45}], "agreement_between_methods": {"about": "Each is against HSE06. The overlap is 1 − Σ|s − s′|/Σ(|s| + |s′|) over all atoms, and is 1 where their spins are the same. The counts and the mean are over the shells above that have a principal value of 5 MHz or more in HSE06, and the mean is of the changes' sizes, in the principal value whose axis lies nearest to that of HSE06's largest. DD-PBE0 has nearly HSE06's share of exact exchange in this host, so their agreement is little test.", "DD-PBE0": {"overlap_of_the_atoms'_spins": 0.99, "shells_with_the_same_sign_of_a": "8 of 8", "same_strongest_shell": true, "mean_change_in_the_largest_principal_value_percent": 3}, "r²SCAN": {"overlap_of_the_atoms'_spins": 0.96, "shells_with_the_same_sign_of_a": "8 of 8", "same_strongest_shell": true, "mean_change_in_the_largest_principal_value_percent": 10}, "PBEsol": {"overlap_of_the_atoms'_spins": 0.91, "shells_with_the_same_sign_of_a": "8 of 8", "same_strongest_shell": true, "mean_change_in_the_largest_principal_value_percent": 16}}, "host_crystal": {"space_group": "Pc", "primitive_cell_Å": ["0.0000 5.0511 0.0000", "-0.0077 0.0000 5.0781", "5.2654 0.0000 -0.0080"], "supercell_matrix": [[-2, 1, -1], [1, -2, -1], [-1, -2, 1]], "nearest_image_Å": 12.5}, "run_times": ["a rough start in PBEsol or PBEsol+U, an HSE06 relaxation, and the couplings in HSE06 and then in the three other methods, in VASP (144 atoms): 11,352 s on 16 vCPUs (AMD EPYC)."]}